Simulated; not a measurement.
{"formula": "Ca3Ga2N4", "space_group": "C2/m", "property": "infrared spectrum", "method": {"name": "r²SCAN, from the harmonic vibrations at Γ and the Born charges", "program": "dft", "known_error": "In our tests of r²SCAN on 200 measured infrared and Raman lines of 41 crystals, half of the frequencies were within 1.6% and nine in ten within 7%, soft ones worst, but no intensity was compared with a measurement."}, "notes": ["By symmetry, the optical modes are 8Ag + 4Bg, seen in Raman spectra alone; and 4Au + 8Bu, seen in infrared spectra alone.", "Only a few kinds of bond are examined in naming a mode's motion, so it may also stretch others.", "The lines are at their harmonic, transverse frequencies. Stability away from Γ wasn't calculated. Intensities are areas, averaged over directions and for a mole of the formula as it's written. A relative one has the largest as 100, and is null where symmetry forbids the line. Brackets give the direction of the field that is absorbed. Only the main shares of the kinetic energy are given.", "The remaining notes are on the crystal's structure and ground state.", "The gap in r²SCAN is typically 20 to 30% too narrow, by our tests."], "caution": "The crystal's structure or ground state is in some doubt; see the notes after the results.", "values": {"infrared_active_lines": 12, "strongest_line_cm-1": 300, "its_intensity_km_per_mol": 2524, "total_intensity_km_per_mol": 9027, "highest_polar_longitudinal_frequency_cm-1": 706, "lines": [{"frequency_cm-1": 133, "symmetry": "Ag", "relative_intensity": null, "raman_active": true, "kinetic_energy": "Ga 71%, Ca 23%"}, {"frequency_cm-1": 144, "symmetry": "Au (∥ b)", "relative_intensity": 0, "raman_active": false, "kinetic_energy": "Ca 57%, Ga 40%"}, {"frequency_cm-1": 157, "symmetry": "Bu (⊥ b)", "relative_intensity": 5, "raman_active": false, "kinetic_energy": "Ca 80%, Ga 16%"}, {"frequency_cm-1": 167, "symmetry": "Bg", "relative_intensity": null, "raman_active": true, "kinetic_energy": "Ca 76%, Ga 16%"}, {"frequency_cm-1": 181, "symmetry": "Bg", "relative_intensity": null, "raman_active": true, "kinetic_energy": "Ga 83%, Ca 17%"}, {"frequency_cm-1": 189, "symmetry": "Bu (⊥ b)", "relative_intensity": 8, "raman_active": false, "kinetic_energy": "Ca 62%, Ga 33%"}, {"frequency_cm-1": 225, "symmetry": "Au (∥ b)", "relative_intensity": 0, "raman_active": false, "kinetic_energy": "Ca 90%"}, {"frequency_cm-1": 232, "symmetry": "Ag", "relative_intensity": null, "raman_active": true, "kinetic_energy": "Ca 78%, Ga 22%"}, {"frequency_cm-1": 255, "symmetry": "Ag", "relative_intensity": null, "raman_active": true, "kinetic_energy": "Ca 62%, Ga 34%"}, {"frequency_cm-1": 284, "symmetry": "Ag", "relative_intensity": null, "raman_active": true, "kinetic_energy": "Ga 49%, Ca 32%, N 19%"}, {"frequency_cm-1": 294, "symmetry": "Bu (⊥ b)", "relative_intensity": 17, "raman_active": false, "kinetic_energy": "Ca 79%, N 16%"}, {"frequency_cm-1": 300, "symmetry": "Au (∥ b)", "relative_intensity": 100, "raman_active": false, "kinetic_energy": "N 87%", "motion": "stretches Ga–N"}, {"frequency_cm-1": 307, "symmetry": "Bu (⊥ b)", "relative_intensity": 14, "raman_active": false, "kinetic_energy": "Ca 82%"}, {"frequency_cm-1": 345, "symmetry": "Bg", "relative_intensity": null, "raman_active": true, "kinetic_energy": "N 93%"}, {"frequency_cm-1": 355, "symmetry": "Ag", "relative_intensity": null, "raman_active": true, "kinetic_energy": "N 93%"}, {"frequency_cm-1": 360, "symmetry": "Au (∥ b)", "relative_intensity": 24, "raman_active": false, "kinetic_energy": "N 91%"}, {"frequency_cm-1": 382, "symmetry": "Bu (⊥ b)", "relative_intensity": 62, "raman_active": false, "kinetic_energy": "N 82%"}, {"frequency_cm-1": 398, "symmetry": "Bg", "relative_intensity": null, "raman_active": true, "kinetic_energy": "N 100%", "motion": "stretches Ga–N"}, {"frequency_cm-1": 445, "symmetry": "Bu (⊥ b)", "relative_intensity": 26, "raman_active": false, "kinetic_energy": "N 75%", "motion": "stretches Ga–N"}, {"frequency_cm-1": 456, "symmetry": "Ag", "relative_intensity": null, "raman_active": true, "kinetic_energy": "N 87%"}, {"frequency_cm-1": 546, "symmetry": "Bu (⊥ b)", "relative_intensity": 80, "raman_active": false, "kinetic_energy": "N 78%, Ga 21%", "motion": "stretches Ga–N"}, {"frequency_cm-1": 611, "symmetry": "Bu (⊥ b)", "relative_intensity": 22, "raman_active": false, "kinetic_energy": "N 97%", "motion": "stretches Ga–N"}, {"frequency_cm-1": 614, "symmetry": "Ag", "relative_intensity": null, "raman_active": true, "kinetic_energy": "N 97%", "motion": "stretches Ga–N"}, {"frequency_cm-1": 653, "symmetry": "Ag", "relative_intensity": null, "raman_active": true, "kinetic_energy": "N 93%", "motion": "stretches Ga–N"}]}, "structure": {"cell": {"a": 11.468, "b": 3.413, "c": 8.665, "beta": 130.07}, "sites": [["Ca", "2a", 0, 0, 0], ["Ca", "4i", 0.1781, 0, 0.7915], ["Ga", "4i", 0.3649, 0, 0.6429], ["N", "4i", 0.2401, 0, 0.3488], ["N", "4i", 0.4246, 0, 0.1304]], "relaxed_in": "r²SCAN", "starting_structure": "a calculated one from the Alexandria database"}, "ground_state": {"method": "r²SCAN", "program": "dft", "energy_above_hull_meV_per_atom": 15, "magnetic_order": "none"}, "notes_on_the_results": {"notes": ["The Born charges, as means over directions and each element's atoms, are 2.37 for Ca, 2.27 for Ga and −2.92 for N. A line's dipole needn't follow from the mean Born charges, since their principal values run from 1.72 to 2.89 for Ca, from 1.26 to 2.88 for Ga and from −3.62 to −2.26 for N.", "The remaining notes are on the crystal's structure and ground state.", "The crystal lies 15 meV per atom above another structure of this formula, a measured one (COD 4323350) in space group C2/c."]}, "run_times": {"this_property": ["r²SCAN DFPT Γ-point phonons, permittivity and Born charges with their ground state (9 atoms, 180 k-points, further k-points of its own for the field's response): 32 s on 16 vCPUs (AMD EPYC)."]}}